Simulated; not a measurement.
{"material": "Pm-3m SrMg(110) on Pm-3n Nb₃Au(110)", "family": "joints between two conductors", "design": {"substrate": "Nb3Au", "film": "SrMg", "fit": 1}, "method": "One abrupt interface between two stoichiometric slabs in vacuum, at 0 K, with the film strained to the substrate. Indices are on the axes of each space group's standard setting. Each crystal was relaxed beforehand in r²SCAN+rVV10 in VASP. The learned potential PET-MAD ranked its faces and endings, and with D3 chose the arrangement, and but for magnetic metals and some other magnets set the film's thinning and inner displacements and each slab's far face, which DFT holds as they are. r²SCAN+rVV10 in our DFT code (PAW, 480 eV, dipole correction) relaxed up to 6 Å on each side of the interface, and the same atoms of each slab alone, for up to three pairs of endings. The values are those of the pair with the highest work of separation less the cost of its two cuts, which is the potential's less what the bare slabs gain in DFT.", "check_against_measurements": {"summary": "The works were compared with published values for 30 pairs. The 6 pairs of solid elements, whose values rest on estimated surface energies, were 0.27 J/m² off (root mean square), but the 24 of a metal on a carbide, nitride or boride, mostly measured as liquid drops and then raised by 28% (the median by which the solid metals' calculated surface energies exceed their liquids' measured surface tensions), were 1.3 J/m² too high on average, and their differences hardly beat predicting none (1.15 against 1.26 J/m²). The work functions of 41 faces, nearly all of elements, were 0.31 eV off, and 0.11 eV too low on average. Works between other compounds, and the distance, are unchecked. About a fifth of the library was added after this comparison: most of its magnets, ordered alloys and semimetals, every crystal of over 24 atoms, and those with Pr, Nd or a noble gas.", "properties": {"work of separation": {"bar": "missed, with an error in a change of 1.18 J/m², against a bar of 0.45 and 1.44 for predicting no change", "least_change_taken_as_resolved": "1.45 J/m²"}, "contact potential": {"bar": "missed, with an error in a change of 0.41 eV, against a bar of 0.30 and 0.82 for predicting no change", "least_change_taken_as_resolved": "0.45 eV"}}}, "warnings": ["Nothing tests how far the two crystals would react in time, or whether this interface could be grown. Other faces, endings or oxygen contents can give very different values."], "caution": "Some of these results are doubtful; see the notes after them.", "substrate": {"formula": "Nb3Au", "space_group": "Pm-3n", "lattice_lengths_A": [5.203, 5.203, 5.203], "face": "(110)", "cells_in_the_ending": 1, "outer_planes_before_relaxing": "Nb₂, Nb₂ at 0.9 Å, Au₂ at 1.8 Å, Nb₂ at 2.8 Å", "on_the_relaxed_bare_face": "each element's outermost atom lies at a depth of 0.0 Å for Nb and 1.4 Å for Au", "bare_work_function_eV": 4.19}, "film": {"formula": "SrMg", "space_group": "Pm-3m", "lattice_lengths_A": [4.179, 4.179, 4.179], "face": "(110)", "cells_in_the_ending": 1, "outer_planes_before_relaxing": "SrMg, SrMg at 3.0 Å", "on_the_relaxed_bare_face": "each element's outermost atom lies at a depth of 0.0 Å for Sr and 0.2 Å for Mg", "note": "The lattice lengths are the unstrained crystal's, and the bare levels the strained film's.", "bare_work_function_eV": 2.89}, "fit": "3 cells of SrMg(110) on 2 of Nb₃Au(110), with [1-11] along [1-10], in 76.6 Å² and 88 atoms; the film is strained by +1.7% and +1.7% in the plane and −0.9% along its normal", "values": {"work_of_separation_J_per_m2": 2.27, "shortest_distance_across_A": 2.95, "contact_potential_eV": -1.29}, "standard_errors": {"work_of_separation_J_per_m2": 0.03, "contact_potential_eV": 0.12, "shortest_distance_across_A": 0.15}, "definitions": {"work_of_separation_J_per_m2": "The energy to part the interface into two relaxed slabs, with the film still strained.", "shortest_distance_across_A": "The shortest distance between an atom of the substrate and one of the film.", "contact_potential_eV": "The film's work function less the substrate's, on the bare faces that join.", "standard_errors": "Rough allowances for tied endings, a field in a slab, charge in r²SCAN's bands or a semimetal's gap on the k-mesh. They aren't statistical, and leave out the method's own error."}, "search": ["the learned potential PET-MAD, with D3's dispersion, relaxed 30 placings of 3 pairs of endings, and has a work of separation of 2.20 J/m² for this one", "Nb₃Au ends, before relaxing and in one cell of its face, in Nb₂, Nb₂ at 0.9 Å, Au₂ at 1.8 Å, Nb₂ at 2.8 Å", "SrMg ends, before relaxing and in one cell of its face, in SrMg, SrMg at 3.0 Å"], "other_endings": ["in the same DFT with Nb₃Au ending in Au, Nb₂ at 0.9 Å, Nb₂ at 1.8 Å, Nb₂ at 2.8 Å (the cut goes through a plane of Au₂, and leaves it partly filled, with Au), which ranks 0.09 J/m² behind: contact potential −1.53 eV and work of separation 2.20 J/m², with a bare work function of 4.43 eV for Nb₃Au and Mg–Au nearest across (its joined cell's furthest atom, of Mg, moved 1.42 Å; less sure, for a rearranged joined cell)", "in the same DFT with Nb₃Au ending in Nb₂, Au₂ at 0.9 Å, Nb₂ at 1.8 Å, Nb₂ at 2.8 Å, which ranks 0.19 J/m² behind: contact potential −1.01 eV and work of separation 2.10 J/m², with a bare work function of 3.90 eV for Nb₃Au and Mg–Au nearest across (its joined cell's furthest atom, of Mg, moved 1.05 Å)", "another pair of endings ties with the first, in this ranking or in the potential's alone, so its values could have come first"], "bonding": "shortest distance across 2.95 Å (Mg–Nb, the film's atom first); contacts within 1.17 times their covalent radii and 0.7 Å of both atoms' shortest: Mg–Nb 14.4 per nm² at 2.95–3.43 Å, Mg–Au 1.3 per nm² at 3.00 Å, Sr–Nb 13.1 per nm² at 3.12–4.02 Å, Sr–Au 2.6 per nm² at 3.70 Å", "structure": {"cell_A": [[0.0, 7.359, 0.0], [-10.407, 0.0, 0.0], [0.0, 0.0, 38.4]], "symbols": "Nb Nb Au Au Nb Nb Nb Nb Nb Nb Au Au Nb Nb Nb Nb Nb Nb Au Au Nb Nb Nb Nb Nb Nb Au Au Nb Nb Nb Nb Nb Nb Au Au Nb Nb Nb Nb Nb Nb Au Au Nb Nb Nb Nb Nb Nb Au Au Nb Nb Nb Nb Nb Nb Au Au Nb Nb Nb Nb Sr Mg Sr Mg Sr Mg Sr Mg Sr Mg Sr Mg Sr Mg Sr Mg Sr Mg Sr Mg Sr Mg Sr Mg", "substrate_atoms": 64, "positions_from_the_learned_potential_A": [[-2.59, 1.03, 7.01], [-5.19, 2.64, 7.01], [-5.2, 7.29, 7.67], [-2.6, 3.74, 7.67], [-2.6, 6.49, 8.58], [-5.2, 4.54, 8.58], [-3.9, 1.84, 9.52], [-1.29, 1.84, 9.52], [-2.6, 4.65, 10.37], [-5.2, 6.39, 10.38], [-5.2, 3.68, 11.34], [-2.6, 0.0, 11.33], [-2.6, 2.76, 12.24], [-5.2, 0.92, 12.24], [-3.9, 5.52, 13.16], [-1.3, 5.52, 13.16], [-2.6, 0.92, 14.08], [-5.2, 2.76, 14.08], [-5.2, 0.0, 15.0], [-2.6, 3.68, 15.0], [-2.61, 6.46, 15.99], [-5.18, 4.58, 16.01], [-3.9, 1.82, 16.86], [-1.33, 1.84, 16.81], [-2.62, 4.52, 17.79], [-5.17, 6.47, 17.83], [-5.18, 3.48, 18.84], [-2.6, 0.14, 18.82], [-2.57, 2.82, 19.77], [-5.23, 0.73, 19.82], [-3.89, 5.46, 20.39], [-1.31, 5.45, 20.22], [-7.8, 1.03, 7.01], [-10.4, 2.64, 7.01], [-10.4, 7.29, 7.67], [-7.8, 3.74, 7.67], [-7.8, 6.49, 8.58], [-10.4, 4.54, 8.58], [-9.1, 1.84, 9.52], [-6.5, 1.84, 9.52], [-7.8, 4.65, 10.37], [-10.41, 6.39, 10.38], [-10.4, 3.68, 11.34], [-7.8, 0.0, 11.33], [-7.8, 2.76, 12.24], [0.0, 0.92, 12.24], [-9.11, 5.52, 13.16], [-6.5, 5.52, 13.16], [-7.8, 0.92, 14.08], [0.0, 2.76, 14.08], [0.0, 0.0, 15.0], [-7.8, 3.68, 15.0], [-7.79, 6.44, 15.94], [-0.01, 4.59, 15.95], [-9.1, 1.84, 16.79], [-6.46, 1.87, 16.79], [-7.75, 4.55, 17.73], [-0.02, 6.53, 17.71], [-10.38, 3.59, 18.67], [-7.75, 0.13, 18.63], [-7.79, 2.77, 19.6], [-10.4, 1.01, 19.55], [-9.19, 5.66, 20.05], [-6.59, 5.46, 20.33], [-7.63, 7.26, 31.39], [-0.69, 6.03, 31.23], [-9.36, 4.81, 28.44], [-9.36, 1.13, 28.52], [-7.71, 7.27, 25.37], [-0.75, 5.9, 25.35], [-9.32, 3.88, 22.6], [-8.07, 0.54, 21.59], [-0.7, 2.35, 31.39], [-4.16, 1.13, 31.23], [-2.43, 7.26, 28.44], [-2.42, 3.59, 28.52], [-0.75, 2.33, 25.7], [-4.21, 1.13, 25.36], [-1.93, 0.52, 22.39], [-2.34, 4.22, 22.7], [-4.16, 4.81, 31.39], [-7.63, 3.58, 31.23], [-5.89, 2.36, 28.44], [-5.89, 6.04, 28.52], [-4.17, 4.87, 25.63], [-7.57, 3.56, 25.63], [-5.52, 2.88, 22.42], [-5.31, 6.65, 22.71]], "relaxed_positions_A": [[-2.59, 1.03, 7.01], [-5.19, 2.64, 7.01], [-5.2, 7.29, 7.67], [-2.6, 3.74, 7.67], [-2.6, 6.49, 8.58], [-5.2, 4.54, 8.58], [-3.9, 1.84, 9.52], [-1.29, 1.84, 9.52], [-2.6, 4.65, 10.37], [-5.2, 6.39, 10.38], [-5.2, 3.68, 11.34], [-2.6, 0.0, 11.33], [-2.6, 2.76, 12.24], [-5.2, 0.92, 12.24], [-3.9, 5.52, 13.16], [-1.3, 5.52, 13.16], [-2.6, 0.92, 14.08], [-5.2, 2.76, 14.08], [-5.2, 0.0, 15.0], [-2.6, 3.68, 15.0], [-2.59, 6.47, 15.97], [-5.2, 4.57, 15.98], [-3.89, 1.81, 16.91], [-1.31, 1.82, 16.84], [-2.6, 4.54, 17.78], [-5.15, 6.49, 17.8], [-5.17, 3.6, 18.83], [-2.56, 0.04, 18.83], [-2.57, 2.78, 19.68], [-5.16, 0.83, 19.76], [-3.88, 5.49, 20.42], [-1.31, 5.38, 20.24], [-7.8, 1.03, 7.01], [-10.4, 2.64, 7.01], [-10.4, 7.29, 7.67], [-7.8, 3.74, 7.67], [-7.8, 6.49, 8.58], [-10.4, 4.54, 8.58], [-9.1, 1.84, 9.52], [-6.5, 1.84, 9.52], [-7.8, 4.65, 10.37], [-10.41, 6.39, 10.38], [-10.4, 3.68, 11.34], [-7.8, 0.0, 11.33], [-7.8, 2.76, 12.24], [0.0, 0.92, 12.24], [-9.11, 5.52, 13.16], [-6.5, 5.52, 13.16], [-7.8, 0.92, 14.08], [0.0, 2.76, 14.08], [0.0, 0.0, 15.0], [-7.8, 3.68, 15.0], [-7.81, 6.44, 15.92], [0.01, 4.6, 15.93], [-9.08, 1.81, 16.8], [-6.46, 1.91, 16.84], [-7.74, 4.56, 17.76], [0.02, 6.5, 17.76], [-10.36, 3.59, 18.66], [-7.72, 0.1, 18.65], [-7.77, 2.8, 19.59], [-10.37, 0.95, 19.57], [-9.14, 5.6, 20.1], [-6.51, 5.55, 20.36], [-7.59, 7.32, 31.47], [-0.65, 6.09, 31.31], [-9.32, 4.87, 28.52], [-9.31, 1.19, 28.6], [-7.69, 7.24, 25.39], [-0.71, 5.89, 25.44], [-9.31, 3.86, 22.68], [-8.05, 0.57, 21.6], [-0.65, 2.41, 31.47], [-4.12, 1.19, 31.31], [-2.38, 7.32, 28.52], [-2.37, 3.64, 28.6], [-0.75, 2.35, 25.79], [-4.24, 1.13, 25.39], [-1.89, 0.52, 22.44], [-2.33, 4.23, 22.76], [-4.12, 4.86, 31.47], [-7.58, 3.64, 31.31], [-5.85, 2.41, 28.52], [-5.84, 6.1, 28.6], [-4.14, 4.88, 25.71], [-7.58, 3.51, 25.7], [-5.49, 2.89, 22.45], [-5.25, 6.72, 22.77]], "largest_force_eV_per_A": 0.036}, "notes_on_the_results": {"warnings": ["The joined cell has rearranged, moving an atom of Mg in SrMg by 1.8 Å, and another search could end elsewhere."]}, "run_times": ["structure search with the learned potential PET-MAD and D3 (88 atoms): 201 s on 16 vCPUs (AMD EPYC).", "r²SCAN+rVV10 relaxation of a slab in our DFT code, 6 runs (64 to 88 atoms): 59 to 408 s each on 16 vCPUs (AMD EPYC, Intel Xeon).", "r²SCAN+rVV10 single point of a slab in our DFT code, 6 runs (64 to 88 atoms): 49 to 283 s each on 16 vCPUs (AMD EPYC, Intel Xeon).", "r²SCAN+rVV10 relaxation of a slab in our DFT code (24 atoms): 25 s on 16 vCPUs (AMD EPYC).", "r²SCAN+rVV10 single point of a slab in our DFT code (24 atoms): 67 s on 16 vCPUs (Intel Xeon)."]}